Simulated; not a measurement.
{"formula": "Li3TlRh2O6", "space_group": "C2/m", "property": "relaxed structure and formation energy", "method": {"name": "r²SCAN", "program": "dft", "known_error": "On oxides and halides in our tests, it missed measured formation enthalpies by 0.07 eV per atom and volumes by 1% on average. Its competing phases and elements may have used any of our builds. Put on one zero, their energies agreed within 0.13 meV per atom in nine of ten, but about one magnetic run in fifty ended in another state."}, "notes": ["A learned potential took the relaxation's first steps, and DFT finished it. No distortion of lower symmetry was looked for, except any that an order of spins or orbitals brings, so the crystal may be unstable against one.", "The values with spin–orbit coupling rest on a further run, with no atom moved. All the others leave it out.", "The hull is built from a list of measured and predicted phases of these elements, in the same method. Most of those were relaxed by a learned potential and then loosely by DFT, which in a few left the potential's cell as it was.", "In our tests the cohesive energies of 22 transition metals missed by 0.4 eV per atom on average, and a compound carries its elements' errors in proportion.", "Without spin–orbit coupling, which lowers free atoms of Tl, Pb, Bi and Po, the cohesive energy is too high.", "A label such as Li1 counts that element's sites, in the structure's order.", "The formation energy is relative to bcc Li, hcp Tl, fcc Rh and O₂ molecules.", "Our list of phases has no other structure of this formula, so none was compared.", "In our tests on compounds of Rh, Ir, Pd, Pt or Au with oxygen or a halogen, the gap in r²SCAN was typically 30 to 50% narrower than HSE06's, which may itself be too wide."], "values": {"formation_energy_eV_per_atom": -1.358, "energy_above_hull_meV_per_atom": 48, "cohesive_energy_eV_per_atom": 4.25, "band_gap_eV": 1.74, "gap_is_direct": false, "least_direct_gap_eV": 1.95, "density_g_per_cm3": 7.06, "volume_Å3_per_atom": 10.33, "magnetic_order": "none", "formation_energy_with_spin_orbit_eV_per_atom": -1.351, "band_gap_with_spin_orbit_eV": 1.71, "least_direct_gap_with_spin_orbit_eV": 1.9, "dimensions_of_bonding": 3, "is_polar": false, "nearest_neighbours_Å": {"Li–O": 2.0, "Rh–O": 2.07, "Tl–O": 2.26}, "neighbours": {"Li1": "6 O (2 at 2.00 and 4 at 2.35 Å, the nearest two 180° apart) [LiO₆ octahedron, uneven bonds, angles 86 to 94°]", "Li2": "6 O (2 at 2.00, 2 at 2.18 and 2 at 2.53 Å) [LiO₆ octahedron, uneven bonds, angles 84 to 105°]", "Tl": "6 O (2 at 2.26 and 4 at 2.27 Å) [TlO₆ octahedron, angles 81 to 99°]", "Rh": "6 O (4 at 2.07 and 2 at 2.08 Å) [RhO₆ octahedron, angles 80 to 95°]", "O1": "3 Li (1 at 2.00 and 2 at 2.53 Å), 2 Rh at 2.07 Å and 1 Tl at 2.26 Å", "O2": "3 Li (1 at 2.00, 1 at 2.18 and 1 at 2.35 Å), 2 Rh at 2.07 and 2.08 Å and 1 Tl at 2.27 Å"}, "shortest_distances_of_other_pairs_Å": {"Li–Rh": 2.87, "Li–Li": 2.92, "Li–Tl": 3.07, "Tl–Rh": 3.13, "Rh–Rh": 3.14}, "lowest_mixture_of_other_formulas": [{"formula": "Li5Rh3O8", "space_group": "P-1", "share_of_atoms": 0.8, "formation_energy_eV_per_atom": -1.558, "structure_is_by_analogy": true}, {"formula": "Tl4O3", "space_group": "P2_1/m", "share_of_atoms": 0.13, "formation_energy_eV_per_atom": -0.727, "structure_is_from": "the Materials Project"}, {"formula": "Tl2Rh2O7", "space_group": "Fd-3m", "share_of_atoms": 0.04, "formation_energy_eV_per_atom": -0.902, "structure_is_from": "Alexandria"}, {"formula": "Tl3Rh16O32", "space_group": "P-1", "share_of_atoms": 0.03, "formation_energy_eV_per_atom": -0.96, "structure_is_by_analogy": true}], "energy_above_that_mixture_meV_per_atom": 48}, "structure": {"cell": {"a": 5.401, "b": 9.533, "c": 5.073, "beta": 108.33}, "sites": [["Li", "2a", 0, 0, 0], ["Li", "4g", 0, 0.3078, 0], ["Tl", "2d", 0, 0.5, 0.5], ["Rh", "4h", 0, 0.1661, 0.5], ["O", "4i", 0.2048, 0, 0.7325], ["O", "8j", 0.2471, 0.3194, 0.733]], "relaxed_in": "r²SCAN", "before_relaxation": {"source": "a calculated one from the Alexandria database", "space_group": "C2/m", "cell": {"a": 5.497, "b": 9.731, "c": 5.119, "beta": 107.77}, "sites": [["Li", "2a", 0, 0, 0], ["Li", "4g", 0, 0.3057, 0], ["Tl", "2d", 0, 0.5, 0.5], ["Rh", "4h", 0, 0.1659, 0.5], ["O", "4i", 0.1994, 0, 0.7294], ["O", "8j", 0.2443, 0.3183, 0.7304]]}}, "notes_on_the_results": {"notes": ["Through its 6 O, each Li shares edges with 6 Li, 2 Tl and 4 Rh, and corners with 2 Tl and 4 Rh. Through its 6 O, Tl shares edges with 6 Li and 6 Rh, and corners with 6 Li. Through its 6 O, Rh shares edges with 6 Li, 3 Tl and 3 Rh, and corners with 6 Li.", "No moments survive from a start with parallel spins.", "The band gap is indirect, from the zone-boundary point k = (0, 1, 0) to Γ. The least direct gap lies at a point near k = (0.13, 0.97, 0.34). Here k is in the reciprocal axes of the conventional cell."]}, "run_times": {"relaxation_and_ground_state": ["The learned potential PET-MAD, first guess at the structure, which DFT may not use (12 atoms): 14 s on 4 vCPUs (AMD EPYC).", "r²SCAN single point, 3 runs (12 atoms): from 9 s (48 k-points) to 23 s (336 k-points) on 4 vCPUs (Intel Xeon), summing to 50 s.", "r²SCAN relaxation (12 atoms, 80 k-points, 7 steps): 15 s on 4 vCPUs (Intel Xeon).", "r²SCAN single point with band energies (12 atoms, 80 k-points, bands at 150 k-points): 13 s on 16 vCPUs (Intel Xeon).", "r²SCAN single point with band energies, 2 runs (12 atoms, 80 k-points): 9 s (bands at 17 k-points) and 18 s (bands at 27 k-points) on 4 vCPUs (Intel Xeon).", "r²SCAN+SOC single point with band energies (12 atoms, 48 k-points, bands at 11 k-points): 11 s on 16 vCPUs (Intel Xeon).", "Together these used 13 vCPU-minutes."]}}